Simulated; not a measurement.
{"formula": "CaPd4In2Al", "space_group": "R-3m", "property": "Bader charges", "method": {"name": "r²SCAN, with Bader's analysis of the density", "program": "our DFT code", "known_error": "In our tests on over 100 crystals, our DFT code's and VASP's mean charges of an element differed by 0.01 e in the median, and by about 0.3 e at most, in perchlorates, where our DFT code's match a calculation with all the electrons."}, "notes": ["Sites are numbered by element in the order of the structure's list, and are given only where an element's atoms differ by 0.05 e or more.", "A Bader charge is not an oxidation state: in a salt it's usually smaller, and in an alloy it also counts how the atoms share the space.", "Our own script averages the atoms' charges, and gives any maximum of the density on a bond between two like atoms of a non-metal or metalloid to those atoms.", "Electrons between the atoms, as in an electride, count as an atom's unless the density has a maximum there."], "values": {"mean_charges_e": {"Ca": 1.39, "Pd": -0.98, "In": 0.42, "Al": 1.7}, "charges_of_unlike_sites_e": {"Pd1": -0.83, "Pd2": -1.14}, "mean_basin_volumes_Å3": {"Ca": 13.0, "Pd": 21.6, "In": 18.6, "Al": 7.7}}, "structure": {"cell": {"a": 4.567, "c": 23.953}, "sites": [["Ca", "3a", 0, 0, 0], ["Pd", "6c", 0, 0, 0.1323], ["Pd", "6c", 0, 0, 0.3978], ["In", "6c", 0, 0, 0.2486], ["Al", "3b", 0, 0, 0.5]], "relaxed_in": "r²SCAN", "starting_structure": "a calculated one from the Alexandria database"}, "ground_state": {"method": "r²SCAN", "program": "our DFT code", "energy_above_hull_meV_per_atom": 55, "magnetic_order": "none"}, "run_times": {"this_property": ["Our DFT code, r²SCAN single point with Bader charges (8 atoms, 784 k-points): 21 s on 4 vCPUs (AMD EPYC)."]}}